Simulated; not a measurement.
{"formula": "KCaBe2(BO3)2F", "space_group": "P-31c", "property": "band gap under pressure", "method": {"name": "r²SCAN, from cells of slightly less and more volume with the shape and atoms relaxed, at 0 K", "program": "dft", "known_error": "In our tests of r²SCAN on nine mostly stiff crystals without moments, the gap's dE/d ln V was on average 1.0 eV from the measured one and its dE/dP 7 meV per GPa, though a soft crystal's error per GPa can be many times that."}, "notes": ["The remaining notes are on the crystal's structure and ground state.", "The gap in r²SCAN is typically 20 to 30% too narrow, by our tests."], "structure": {"cell": {"a": 4.709, "c": 14.563}, "sites": [["K", "2a", 0, 0, 0.25], ["Ca", "2b", 0, 0, 0], ["Be", "4f", "1/3", "2/3", 0.1332], ["B", "4f", "1/3", "2/3", 0.6055], ["O", "12i", 0.0223, 0.3984, 0.6044], ["F", "2c", "1/3", "2/3", 0.25]], "relaxed_in": "r²SCAN", "starting_structure": "a measured one from the Crystallography Open Database"}, "values": {"gap_slope_with_pressure_meV_per_GPa": 39.9, "gap_slope_with_log_volume_eV": -4.16, "least_direct_gap_slope_with_log_volume_eV": -3.47, "hydrostatic_bulk_modulus_GPa": 104}, "ground_state": {"method": "r²SCAN", "program": "dft", "energy_above_hull_meV_per_atom": 0, "band_gap_eV": 5.88, "magnetic_order": "none"}, "notes_on_the_results": {"notes": ["With 2% less and more volume (steps of 0.02 in ln V), and the shape and atoms relaxed, the pressure changes by +2.19 and −1.98 GPa, which is a bulk modulus of 104 GPa. Each 1% of volume changes a by 0.21% and c by 0.58%.", "The r²SCAN gap changes by +82 meV when squeezed and by −84 meV when stretched, so dE/d ln V is −4.16 eV and dE/dP is 39.9 meV per GPa.", "The least direct gap changes by +69 meV when squeezed and by −70 meV when stretched, so its dE/d ln V is −3.47 eV and its dE/dP is 33.3 meV per GPa."]}, "run_times": {"this_property": ["r²SCAN relaxation in a fixed cell, 5 runs (26 atoms, 147 k-points): from 7 s (1 step) to 15 s (5 steps) on 16 vCPUs, summing to 52 s.", "r²SCAN single point with band energies, 3 runs (26 atoms, 48 k-points, bands at 15 k-points): 14 s each on 4 vCPUs (AMD EPYC), summing to 42 s.", "Together these used 17 vCPU-minutes."]}}